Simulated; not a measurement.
{"material": "amorphous SiO₂/largely crystalline HfO₂ with an oxide layer of 50% Mo and 50% Pm", "family": "dipole layers between amorphous silica and largely crystalline hafnia", "design": {"dopant": "Mo", "codopant": "Pm", "share": 50}, "added_cations_1e14_per_cm2": {"Mo": 3.63, "Pm": 3.63}, "method": "Learned potentials made this structure. NEP89 quenched the two films, and PET-MAD relaxed them, and then, with every mass set to 25 u, melted the middle of the stack at 5000 K, held it at 3200 K for 4.5 ps, cooled it to 1400 K in 9 ps and then to 100 K, and relaxed it. r²SCAN in our DFT code at 500 eV (PAW, Γ point, dipole correction) then relaxed it for up to 12 steps, towards 0.12 eV/Å. Atoms tagged 0 stayed where the potentials put them, and those tagged 2 moved as one body. The undoped stacks' and crystalline oxides' values were calculated beforehand in our DFT code, with the same PAW files. A threshold shift is the vacuum step of a blank, which is the same stack with a layer of HfO₂, less this stack's. The learned potential is poor for open 4f shells, so it melted La in place of Pm, and only the DFT relaxation tells the two apart. There Pm is trivalent, with its 4f electrons held in the core, so their levels are left out of the gap.", "check_against_measurements": "This method missed its check: for six elements, differences between mean shifts were 0.32 V off, where 0.25 was allowed and predicting no change gives 0.44. That supports a large change's direction, and not its size. The other quantities are unchecked. No measured shift was compared for Mo. No measured shift was compared for Pm.", "limits": "There is no silicon channel, gate metal or fixed charge, and the layer was put at the interface by hand. The potentials have no explicit long-range electrostatics. PET-MAD's energies favour large dipoles more than r²SCAN's do, so it probably exaggerates differences between layers. The slab's free faces can set its gap. The melt's height is fixed by an assumed volume for each oxide, which the added thickness mostly repeats.", "note": "This is one small glass. Its step scatters from glass to glass by 0.6 to 1.2 V, depending on the layer, so only the mean of many is a prediction. A state's shares are as our DFT code divides it among the atoms, and another division would give other shares.", "caution": "Some of these results are doubtful; see the notes after them.", "zero_of_the_shifts": "The blank only adds HfO₂ to HfO₂, which should shift nothing, yet its vacuum step lies 0.26 ± 0.05 V from that of the stack with no layer, for an unknown cause. So the zero of these shifts is unsure by about that much, and those from the blank were mostly more negative than the measured ones.", "threshold_shift_of_all_cells_V": {"mean": -0.366, "standard_error": 0.074, "cells": 124, "mean_from_the_stack_with_no_layer": -0.095}, "r2SCAN": {"vacuum_step_hafnia_less_silica_eV": -0.868, "slab_gap_eV": 2.135, "highest_filled_state_shares": {"O": 0.95, "Si": 0.0, "Hf": 0.05, "Mo": 0.0, "Pm": 0.0}, "lowest_empty_state_shares": {"O": 0.39, "Si": 0.01, "Hf": 0.02, "Mo": 0.57, "Pm": 0.01}, "threshold_shift_V": -0.632, "largest_force_left_eV_per_angstrom": 0.613, "dopants": {"Mo": {"effective_coordination_number": 4.0, "oxygen_bond_angstrom": 1.789, "share_of_its_oxygens_on_Si": 0.18, "share_of_its_oxygens_on_Hf": 0.47}, "Pm": {"effective_coordination_number": 6.2, "oxygen_bond_angstrom": 2.415, "share_of_its_oxygens_on_Si": 0.41, "share_of_its_oxygens_on_Hf": 0.45}}, "Si_O_Si_bridges": 44, "oxygens_on_one_Si": 8, "O_O_bonds": 0}, "structure_from_the_learned_potentials": {"cell_angstrom": [10.5, 10.5, 30.0], "elements": "O Si O O O O Si O O O Si O O O Si O O Si O Si O Si O O O Si O Si Si O Si Si O O O O Si O O O O O Si O O O O O Si Si Si Si O O O O O O O O Si O O Si Si Si O O Si O Si O O Hf O Hf Hf Hf Hf O Hf O Hf Hf O O Hf O Hf O Hf O Hf O O Hf O O O Hf O Hf O O O O O O O O O O Hf O O O O O O O O O O O Hf Hf Hf O Hf O O Hf O O O O Hf O Hf O Hf O O O O O O Mo Mo Pm O O O Mo O O O O O Pm O Pm O O O O Mo Pm O O", "tags": "01010000100110100100010101110100001000111101111011010101101111101001001111221122122112121211222211111221222112212122211112221221111212111222212111111111111111111111111111", "positions_angstrom": [[2.121, 7.28, 5.171], [4.178, 1.264, 11.26], [10.264, 1.556, 7.906], [2.732, 6.48, 11.726], [2.691, 8.242, 7.661], [8.355, 8.876, 6.726], [4.831, 10.38, 6.055], [0.05, 10.174, 5.946], [5.35, 2.324, 11.366], [6.27, 8.581, 8.294], [0.687, 0.964, 6.683], [2.603, 9.489, 13.899], [1.282, 2.489, 10.001], [10.127, 7.461, 5.543], [10.284, 9.856, 12.049], [0.096, 8.623, 7.958], [5.405, 4.219, 6.321], [6.196, 5.469, 9.935], [1.073, 3.748, 7.511], [0.381, 2.865, 8.666], [3.674, 9.359, 5.477], [8.286, 3.074, 10.342], [3.021, 3.514, 5.648], [9.204, 9.947, 10.865], [0.8, 4.905, 5.188], [4.324, 6.892, 11.595], [3.164, 8.208, 16.006], [1.933, 9.152, 15.356], [0.868, 6.426, 5.755], [5.189, 5.502, 11.333], [1.425, 3.586, 5.936], [3.498, 0.993, 8.278], [4.831, 1.484, 5.581], [4.603, 10.494, 7.648], [6.678, 9.606, 10.608], [6.742, 6.724, 6.564], [9.913, 8.779, 6.496], [4.023, 2.496, 7.88], [3.552, 0.77, 9.855], [2.948, 2.05, 12.024], [7.626, 0.74, 12.506], [7.051, 6.856, 10.037], [6.857, 8.356, 6.808], [4.72, 7.809, 10.302], [0.36, 8.234, 11.985], [9.544, 3.516, 9.393], [4.534, 7.92, 12.856], [1.055, 6.288, 7.374], [1.732, 7.683, 11.248], [6.224, 8.262, 9.841], [1.317, 7.613, 8.264], [8.17, 2.113, 13.254], [0.813, 2.128, 5.533], [5.745, 3.477, 16.292], [2.126, 0.716, 7.425], [5.689, 7.129, 16.002], [4.827, 1.415, 17.574], [6.137, 9.443, 5.812], [7.819, 1.537, 9.984], [1.306, 7.231, 9.793], [3.606, 9.267, 12.665], [7.12, 4.175, 10.031], [10.336, 6.164, 13.75], [5.452, 5.758, 6.935], [7.775, 0.24, 10.972], [3.242, 7.932, 6.143], [4.287, 6.706, 6.328], [4.511, 10.5, 12.227], [4.372, 2.923, 6.337], [5.309, 5.519, 8.541], [1.346, 2.15, 11.625], [0.767, 0.61, 11.912], [2.657, 1.95, 18.896], [9.432, 3.427, 20.709], [2.546, 3.455, 22.807], [4.296, 4.869, 23.293], [6.162, 3.349, 20.636], [0.861, 0.65, 19.142], [4.296, 10.116, 23.307], [6.05, 5.981, 23.013], [4.292, 5.921, 19.546], [9.545, 3.451, 22.811], [0.796, 4.866, 23.293], [2.504, 8.523, 20.699], [9.291, 1.761, 14.367], [2.546, 0.729, 23.011], [9.479, 8.805, 20.626], [4.295, 8.742, 24.779], [3.768, 3.332, 17.688], [7.792, 3.494, 24.766], [0.857, 5.904, 19.431], [8.597, 3.06, 11.948], [9.547, 2.2, 24.395], [2.545, 8.703, 22.823], [4.292, 3.497, 24.764], [0.797, 10.115, 23.307], [7.851, 2.494, 19.799], [10.172, 4.261, 16.047], [7.459, 1.107, 16.418], [4.246, 0.432, 19.469], [10.284, 1.569, 17.604], [7.798, 4.867, 23.297], [0.796, 6.301, 24.824], [4.072, 9.936, 21.21], [4.297, 1.058, 24.824], [6.043, 3.457, 22.809], [6.044, 8.704, 22.824], [0.894, 4.598, 21.168], [7.753, 4.569, 21.234], [0.797, 1.057, 24.825], [0.799, 3.495, 24.764], [1.426, 0.039, 15.99], [2.546, 7.448, 24.403], [0.627, 2.125, 20.525], [7.802, 6.301, 24.827], [9.546, 0.724, 23.016], [6.048, 0.729, 23.013], [0.868, 9.957, 21.11], [2.606, 7.0, 19.271], [4.018, 5.51, 17.306], [4.491, 7.44, 20.851], [9.547, 5.979, 23.009], [9.544, 8.7, 22.822], [4.296, 6.302, 24.823], [6.304, 8.527, 20.617], [7.795, 10.114, 23.309], [6.046, 2.205, 24.394], [9.844, 4.444, 19.082], [10.243, 6.247, 16.027], [7.815, 9.894, 21.24], [4.185, 5.626, 14.365], [2.547, 2.205, 24.393], [0.598, 8.213, 15.379], [2.545, 5.981, 23.008], [2.535, 9.855, 19.096], [2.576, 4.465, 19.114], [2.492, 3.177, 20.701], [7.796, 1.056, 24.829], [9.548, 7.447, 24.403], [0.796, 8.742, 24.779], [6.048, 7.45, 24.404], [5.93, 6.973, 18.756], [7.792, 8.741, 24.78], [4.497, 2.092, 20.647], [6.928, 2.844, 14.025], [9.616, 9.574, 13.513], [0.835, 3.132, 12.749], [6.922, 7.153, 17.239], [5.838, 1.73, 16.052], [0.93, 2.571, 14.983], [4.244, 4.648, 21.169], [1.871, 5.912, 15.691], [8.011, 7.568, 20.212], [9.34, 7.604, 13.55], [2.993, 3.168, 15.965], [5.8, 9.789, 19.198], [0.573, 7.413, 20.702], [0.135, 6.78, 17.832], [8.111, 5.804, 17.022], [9.526, 10.097, 16.394], [8.082, 7.24, 12.494], [4.9, 3.482, 13.259], [5.435, 4.139, 18.951], [2.624, 9.014, 11.375], [4.934, 1.204, 14.681], [7.668, 8.714, 17.291], [3.547, 6.386, 15.802], [8.602, 3.322, 17.423], [8.65, 7.546, 15.217], [9.95, 9.729, 18.855]]}, "structure_after_r2SCAN": {"cell_angstrom": [10.5, 10.5, 30.0], "elements": "O Si O O O O Si O O O Si O O O Si O O Si O Si O Si O O O Si O Si Si O Si Si O O O O Si O O O O O Si O O O O O Si Si Si Si O O O O O O O O Si O O Si Si Si O O Si O Si O O Hf O Hf Hf Hf Hf O Hf O Hf Hf O O Hf O Hf O Hf O Hf O O Hf O O O Hf O Hf O O O O O O O O O O Hf O O O O O O O O O O O Hf Hf Hf O Hf O O Hf O O O O Hf O Hf O Hf O O O O O O Mo Mo Pm O O O Mo O O O O O Pm O Pm O O O O Mo Pm O O", "tags": "01010000100110100100010101110100001000111101111011010101101111101001001111221122122112121211222211111221222112212122211112221221111212111222212111111111111111111111111111", "positions_angstrom": [[2.121, 7.28, 5.171], [4.332, 1.438, 11.187], [10.264, 1.556, 7.906], [2.845, 6.598, 11.771], [2.691, 8.242, 7.661], [8.355, 8.876, 6.726], [4.831, 10.38, 6.055], [0.05, 10.174, 5.946], [5.494, 2.49, 11.333], [6.27, 8.581, 8.294], [0.687, 0.964, 6.683], [2.699, 9.922, 13.724], [1.356, 2.561, 9.944], [10.127, 7.461, 5.543], [10.49, 10.048, 11.911], [0.096, 8.623, 7.958], [5.405, 4.219, 6.321], [6.231, 5.48, 9.897], [1.073, 3.748, 7.511], [0.381, 2.865, 8.666], [3.674, 9.359, 5.477], [8.309, 3.123, 10.235], [3.021, 3.514, 5.648], [9.464, 10.19, 10.685], [0.8, 4.905, 5.188], [4.486, 6.866, 11.87], [3.408, 8.453, 15.686], [2.126, 9.384, 15.163], [0.868, 6.426, 5.755], [5.313, 5.492, 11.325], [1.425, 3.586, 5.936], [3.498, 0.993, 8.278], [4.831, 1.484, 5.581], [4.603, 10.494, 7.648], [6.955, 9.577, 10.517], [6.742, 6.724, 6.564], [9.913, 8.779, 6.496], [4.023, 2.496, 7.88], [3.606, 0.884, 9.854], [3.116, 2.242, 11.973], [7.774, 0.784, 12.362], [7.172, 6.81, 9.906], [6.857, 8.356, 6.808], [4.965, 7.833, 10.588], [0.521, 8.43, 11.85], [9.576, 3.577, 9.329], [4.497, 8.117, 13.022], [1.055, 6.288, 7.374], [1.901, 7.778, 11.185], [6.365, 8.237, 9.852], [1.317, 7.613, 8.264], [8.34, 2.144, 13.089], [0.813, 2.128, 5.533], [5.822, 3.679, 15.706], [2.126, 0.716, 7.425], [6.004, 7.341, 15.369], [5.175, 1.74, 17.129], [6.137, 9.443, 5.812], [7.855, 1.595, 9.857], [1.401, 7.225, 9.788], [3.705, 9.484, 12.542], [7.144, 4.181, 9.898], [10.372, 6.34, 13.305], [5.452, 5.758, 6.935], [7.947, 0.297, 10.827], [3.242, 7.932, 6.143], [4.287, 6.706, 6.328], [4.697, 10.621, 12.055], [4.372, 2.923, 6.337], [5.309, 5.519, 8.541], [1.508, 2.323, 11.564], [0.993, 0.776, 11.89], [2.938, 2.168, 18.244], [9.706, 3.597, 20.102], [2.836, 3.692, 22.192], [4.586, 5.107, 22.678], [6.417, 3.601, 20.019], [1.179, 0.849, 18.431], [4.586, 10.354, 22.692], [6.34, 6.219, 22.398], [4.574, 6.16, 18.929], [9.835, 3.689, 22.196], [1.086, 5.104, 22.678], [2.785, 8.752, 20.097], [9.505, 1.826, 14.159], [2.836, 0.967, 22.396], [9.762, 9.036, 20.028], [4.585, 8.98, 24.163], [4.064, 3.575, 17.048], [8.082, 3.731, 24.151], [1.154, 6.098, 18.89], [8.686, 3.132, 11.821], [9.837, 2.438, 23.78], [2.835, 8.94, 22.208], [4.582, 3.735, 24.149], [1.087, 10.352, 22.692], [8.11, 2.733, 19.152], [10.549, 4.437, 15.618], [7.785, 1.325, 16.158], [4.527, 0.662, 18.877], [10.508, 1.865, 17.009], [8.088, 5.104, 22.682], [1.085, 6.538, 24.209], [4.387, 10.156, 20.612], [4.586, 1.296, 24.208], [6.333, 3.694, 22.194], [6.333, 8.942, 22.208], [1.18, 4.792, 20.568], [8.037, 4.774, 20.616], [1.086, 1.294, 24.21], [1.089, 3.733, 24.149], [1.62, 0.2, 15.956], [2.836, 7.685, 23.787], [0.921, 2.322, 19.854], [8.091, 6.538, 24.212], [9.836, 0.961, 22.4], [6.338, 0.967, 22.398], [1.158, 10.178, 20.476], [2.877, 7.21, 18.71], [4.242, 5.797, 16.622], [4.813, 7.676, 20.206], [9.837, 6.217, 22.394], [9.834, 8.938, 22.207], [4.586, 6.54, 24.207], [6.592, 8.8, 20.019], [8.084, 10.352, 22.694], [6.336, 2.442, 23.779], [10.128, 4.631, 18.505], [10.541, 6.404, 15.53], [8.113, 10.156, 20.62], [4.51, 5.828, 13.671], [2.837, 2.443, 23.778], [0.807, 8.459, 15.021], [2.835, 6.219, 22.393], [2.855, 10.052, 18.502], [2.874, 4.683, 18.495], [2.765, 3.374, 20.077], [8.086, 1.293, 24.213], [9.838, 7.685, 23.787], [1.086, 8.98, 24.163], [6.338, 7.688, 23.789], [6.244, 7.11, 18.081], [8.081, 8.979, 24.165], [4.748, 2.338, 20.06], [7.101, 2.821, 13.914], [9.714, 9.767, 13.314], [0.956, 3.324, 12.634], [7.249, 7.35, 16.611], [6.2, 1.893, 15.591], [1.126, 2.658, 14.794], [4.559, 4.901, 20.551], [2.205, 6.234, 14.964], [8.278, 7.808, 19.629], [9.396, 7.808, 13.211], [3.255, 3.348, 15.275], [6.071, 10.022, 18.573], [0.844, 7.633, 20.117], [0.424, 6.961, 17.301], [8.377, 5.909, 16.492], [9.656, 10.313, 15.96], [8.027, 7.528, 12.274], [4.916, 3.585, 13.244], [5.679, 4.368, 18.314], [2.781, 9.12, 11.24], [5.255, 1.041, 14.458], [7.904, 8.941, 16.848], [3.87, 6.713, 15.145], [8.882, 3.536, 16.918], [8.84, 7.738, 14.921], [10.209, 9.962, 18.238]]}, "notes_on_the_results": {"known_limit": "Where our DFT code holds a lanthanide's 4f shell in the core, it uses pslibrary's PAW files with an added f projector. That projector was set by agreement with VASP, so a repeat in VASP isn't wholly independent. "}, "run_times": ["melt and quench of 2 cells with the learned potential PET-MAD, 64 runs (170 atoms): 2,472 to 7,018 s each on 4 vCPUs (AMD EPYC, Intel Xeon).", "r²SCAN relaxation in our DFT code, 126 runs (170 atoms): 130 to 1,284 s each on 16 vCPUs (AMD EPYC, Intel Xeon).", "HSE06 single point in our DFT code, 4 runs (170 atoms): 498 to 1,972 s each on 16 vCPUs (AMD EPYC, Intel Xeon)."]}